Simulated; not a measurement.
{"formula": "Be2Ge2As3P", "space_group": "C2", "property": "quasiparticle band gap", "method": {"name": "G₀W₀ from r²SCAN, without phonons or spin–orbit coupling, but for the values that name the coupling", "program": "dft", "known_error": "In our tests on 44 semiconductors without heavy atoms, none an oxide, G₀W₀ from r²SCAN missed the measured band gap by 0.15 eV on average, and was more often too wide."}, "notes": ["For the gap with spin–orbit coupling, each band edge is moved as the coupling moves it in r²SCAN.", "The DFT code gives the quasiparticle levels, and our own scripts extrapolate them in plane waves and k-points and interpolate them onto a denser mesh of k-points.", "Coordinates of k are in the reciprocal axes of the conventional cell."], "structure": {"cell": {"a": 11.984, "b": 5.35, "c": 5.342, "beta": 116.46}, "sites": [["Be", "4c", 0.1216, 0, 0.8631], ["Ge", "4c", 0.1235, 0.4864, 0.379], ["As", "2a", 0, 0.7696, 0], ["As", "4c", 0.2501, 0.2428, 0.2199], ["P", "2b", 0, 0.2189, 0.5]], "relaxed_in": "r²SCAN", "starting_structure": "a calculated one from the Open Quantum Materials Database"}, "values": {"band_gap_eV": 1.53, "gap_type": "indirect", "valence_top_at": "Γ", "conduction_bottom_at": "near k = (0.89, 0, 0)", "least_direct_gap_eV": 1.89, "least_direct_gap_at": "near k = (0.07, 0, 0.01)", "numerical_error_eV": 0.06, "quasiparticle_weight_at_valence_top": 0.78, "quasiparticle_weight_at_conduction_bottom": 0.8, "gap_between_the_same_states_in_r²SCAN_eV": 0.93, "gap_between_the_same_states_with_bare_exchange_eV": 5.8, "band_gap_with_spin_orbit_eV": 1.45, "least_direct_gap_with_spin_orbit_eV": 1.83}, "ground_state": {"method": "r²SCAN", "program": "dft", "energy_above_hull_meV_per_atom": 3, "band_gap_eV": 0.93, "magnetic_order": "none"}, "notes_on_the_results": {"notes": ["On 100 k-points, with the screening and the empty bands cut off at 100 eV, G₀W₀'s gap is an unconverged 1.40 eV. Extrapolating the mesh, from 48 and 100 points, changes that by +0.01 eV. Extrapolating the basis, by runs with harder PAW files and cutoffs of up to 260 eV on a coarser mesh, and by a remainder that is fitted to higher cutoffs in small cells, changes it by +0.12 eV. An edge lies between the mesh's points, where the correction is interpolated. The numerical error is about ±0.06 eV, mostly from the basis."]}, "run_times": {"this_property": ["G₀W₀@r²SCAN quasiparticle energies with their ground state, 2 runs (8 atoms, 389 bands, 100 eV screening cutoff): 23 s (48 k-points) and 62 s (100 k-points) on 16 vCPUs (AMD EPYC).", "G₀W₀@r²SCAN quasiparticle energies with their ground state, 4 runs (8 atoms, 4 k-points): from 11 s (389 bands, 100 eV screening cutoff) to 83 s (1,502 bands, 260 eV screening cutoff) on 4 vCPUs (AMD EPYC), summing to 2.5 min.", "r²SCAN single point with band energies, 2 runs (8 atoms, 128 k-points): 14 s (bands at 3 k-points) and 21 s (bands at 41 k-points) on 4 vCPUs (AMD EPYC).", "r²SCAN+SOC single point with band energies (8 atoms, 96 k-points, with a search for the band edges over many further k-points): 22 s on 16 vCPUs (AMD EPYC).", "Together these used 41 vCPU-minutes."]}}